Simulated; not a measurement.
{"series": "CH3CH(CH3)NCHC*, on the clean faces of conductors", "what_changes": "the face", "about": "These values are gathered from the members' own records, and the series may have further members that aren't given here. A pair of members is compared in the methods that have both. The methods disagree on it if two put it in opposite orders, each by more than any stated margin, and it's otherwise too close to tell if one is within that margin. Signs are counted likewise. A percentage is null where the mean size is within the margin. Agreement between methods doesn't show that they're right.", "quantities": [{"quantity": "the energy of 5 CH4(g) + NH3(g) → CH3CH(CH3)NCHC* + 7.5 H2(g), in eV", "methods_and_checks": ["Plane-wave PAW DFT. rev-vdW-DF2 made the structures and vibrations, from starts that learned potentials proposed, and r²SCAN+rVV10, optB88-vdW and RPBE are single points on those structures. optB88-vdW is close kin to rev-vdW-DF2, so their agreement shows little, and RPBE has no dispersion, so it binds large fragments too weakly. A star marks what is adsorbed. Each fragment is alone in its cell on a clean face, where a film that grows is crowded and rough. Energies are electronic, with no zero-point energy unless they say so. Against 9 binding energies of H, O and small molecules on Ru, Rh and Ir, derived from measurements, the mean absolute error was 0.33 eV (29% of the mean size) in rev-vdW-DF2, 0.49 (43%) in r²SCAN+rVV10, 0.33 (29%) in optB88-vdW and 0.29 (25%) in RPBE. In rev-vdW-DF2, all of them were too strong. RPBE's error is mostly that of NH₃ and two alkanes, which it binds too weakly or not at all. In rev-vdW-DF2, 7 differences between them of over 0.2 eV (0.61 on average) were 25% off, and 100% had the right sign. So rev-vdW-DF2 missed our pass mark (0.2 eV and 25%, with differences under 50% off and 85% right in sign). Trends between faces are barely tested. No measured case had a halogen, a precursor or a large ligand, or was on Mo or a compound."], "members": [{"member": "CoSi₂(111)", "rev-vdW-DF2": 4.48, "r²SCAN+rVV10": 4.97, "optB88-vdW": 4.4, "RPBE": 6.27}, {"member": "NiSi₂(111)", "rev-vdW-DF2": 4.61, "r²SCAN+rVV10": 5.25, "optB88-vdW": 4.48, "RPBE": 6.36}], "agreement": {"margin": 0.05, "all methods but RPBE": {"on_each_member's_sign": {"agree": 2, "disagree": 0}, "on_each_pair's_order": {"agree": 1, "disagree": 0}}, "all methods": {"on_each_member's_sign": {"agree": 2, "disagree": 0}, "on_each_pair's_order": {"agree": 1, "disagree": 0}}, "r²SCAN+rVV10 against rev-vdW-DF2": {"on_each_member's_sign": {"agree": 2, "disagree": 0}, "on_each_pair's_order": {"agree": 1, "disagree": 0}, "mean_difference": 0.565, "mean_absolute_difference_as_percent_of_the_mean_size": 12.4, "mean_absolute_difference_in_changes_between_members_as_percent_of_their_mean_size": 115.4}, "optB88-vdW against rev-vdW-DF2": {"on_each_member's_sign": {"agree": 2, "disagree": 0}, "on_each_pair's_order": {"agree": 1, "disagree": 0}, "mean_difference": -0.105, "mean_absolute_difference_as_percent_of_the_mean_size": 2.3, "mean_absolute_difference_in_changes_between_members_as_percent_of_their_mean_size": 38.5}, "RPBE against rev-vdW-DF2": {"on_each_member's_sign": {"agree": 2, "disagree": 0}, "on_each_pair's_order": {"agree": 1, "disagree": 0}, "mean_difference": 1.77, "mean_absolute_difference_as_percent_of_the_mean_size": 38.9, "mean_absolute_difference_in_changes_between_members_as_percent_of_their_mean_size": 30.8}}}]}